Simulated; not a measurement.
{"formula": "Mg2NbN3", "space_group": "C2/c", "property": "point defect", "of": {"defect": "Li on Mg's site"}, "method": {"name": "HSE06 supercell at one k-point, with the atoms held where r²SCAN left them after a search in PBEsol, and corrected for its size", "program": "VASP 6.6.1, with our DFT code for the band gap and the permittivities, and pydefect 0.10.1 for the correction"}, "notes": ["Charges from +1 to −1 were calculated, in a supercell of 72 atoms whose images lie 9.5 Å apart. There, at one mean-value k-point, away from Γ, VASP relaxed nine defect structures with PBEsol, and then, with r²SCAN, the best at each charge that the defect held. A relaxation stops, often at its first step in the second functional, once it is predicted to gain under 4 meV more in the first or 8 meV in the second, and that gain is counted. One that runs out of steps may have up to 50 meV left. The size correction (after Kumagai and Oba) uses a static permittivity of 11 to 76 by axis.", "Only the nearest neighbours are listed, so longer bonds may be left out.", "A shallow level's depth isn't the hybrid's own, since the model takes its mass and permittivity from the study in r²SCAN.", "The remaining notes are on the crystal's structure and ground state.", "The gap in r²SCAN is typically 20 to 30% too narrow, by our tests."], "caution": "Some of these results are doubtful; see the notes after them.", "values": {"host_band_gap_eV": 2.31, "stable_charges": [0, -1], "transition_levels": [{"charges": "0/-1", "above_valence_band_eV": 0.02, "below_conduction_band_eV": 2.29, "kind": "shallow acceptor"}]}, "structure": {"cell": {"a": 9.485, "b": 6.153, "c": 5.7, "beta": 117.83}, "sites": [["Mg", "8f", 0.1649, 0.0806, 0.0772], ["Nb", "4e", 0, 0.4106, 0.25], ["N", "4e", 0, 0.0995, 0.25], ["N", "8f", 0.1563, 0.4303, 0.0736]], "relaxed_in": "r²SCAN", "starting_structure": "a calculated one from the Materials Project"}, "ground_state": {"method": "r²SCAN", "program": "our DFT code", "energy_above_hull_meV_per_atom": 0, "magnetic_order": "none"}, "notes_on_the_results": {"notes": ["VASP then ran HSE06 on two of the defect's structures and on the perfect cell, with the atoms held. Those are the states that were stable in r²SCAN or might become so, and the hybrid hasn't tested any other charge. The valence-band top is the perfect cell's highest level, moved by r²SCAN's step from its k-point to the true top, and the gap of 2.3 eV is HSE06's by our DFT code.", "As the Fermi level rises through the gap, the defect's charge goes from 0 to −1. (0/−1) is shallow: no deeper state of its hole was found, and a hydrogen-like model with a calculated band mass of 0.65 free-electron masses binds it by roughly 0.02 eV. No positive state was found to be stable in the gap.", "Counting from the valence-band top, the study from r²SCAN's energies, in the same gap, has (0/−1) shallow, about 0.02 eV from the valence-band top by a hydrogen-like model.", "At a charge of −1, it has 5 N at 2.16 to 2.27 Å, where Mg had 5 N at 2.10 to 2.23 Å.", "In HSE06 some of the charge is in a band at a charge of 0, so that state is left out.", "These further numbers aren't settled. A state at a charge of 0 isn't counted, since some of the charge is in a band. If it is counted, then by HSE06's own states, at 0 and −1, (0/−1) lies 0.12 eV inside the valence band. The energy of so spread a hole depends on the cell. At its one k-point, the perfect crystal's highest filled level lies 0.40 eV below the valence-band top, and the hole gains up to 0.15 eV by exchange with itself."], "on_the_method": {"known_error": "Only two deep acceptors' levels were checked, which were 0.06 and 0.13 eV deeper than measured."}}, "run_times": {"this_property": ["Our DFT code, r²SCAN single point (12 atoms, 60 k-points): 6 s on 4 vCPUs (Intel Xeon 6975P-C).", "Our DFT code, HSE06 single point with band energies (12 atoms, 60 k-points, bands at 5 k-points): 46 s on 16 vCPUs (AMD EPYC).", "Our DFT code, r²SCAN single point with band energies (12 atoms, 5×5×5 k-mesh, bands at 4 k-points): 9 s on 4 vCPUs (AMD EPYC).", "Our DFT code, r²SCAN DFPT Γ-point phonons, permittivity and Born charges with their ground state (12 atoms, 105 k-points, further k-points of its own for the field's response): 44 s on 16 vCPUs (Intel Xeon).", "pydefect, finite-size charge corrections, 14 runs: 1 to 4 s each on 4 vCPUs (AMD EPYC), summing to 38 s.", "Its runs, timed or not, include those on the perfect crystal, and the semilocal search for the defect's structures."]}}